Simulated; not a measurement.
{"property": "binding of a point defect to a dislocation", "host": "Si", "host_structure": "diamond-cubic", "dislocation": "Lomer edge dislocation", "burgers_vector": "1/2⟨110⟩, 3.85 Å long", "line": "⟨110⟩", "glide_plane": "{001}", "form": "5/7 ring (rings as seen along the line)", "defect": "Re in place of Si", "definition": "The defect's energy in the perfect crystal less that at its best place found at the core, each over the same cell without it, so that a positive value means attraction. The defect is defined by the atoms added and removed, and may take any shape. The main value has the Fermi level at the middle of each method's own gap, and on each side the charge that HSE06 makes stable there, among those found. The cores' own bands keep their filling.", "cell": "A periodic cell of 560 atoms, 15.4 Å long along the line, has two straight dislocations of opposite sign. Each lies 19 Å from the nearest other, and the cell was strained to cancel its mean stress, except along the line. One dislocation takes the defect.", "method": "Plane-wave PAW DFT in our DFT code, at 0 K, with no vibrations or spin–orbit coupling. Every run has a cutoff of 330 eV (the middle of its fade, and below the program's default for many elements) and Gaussian smearing of 0.01 eV. r²SCAN relaxed the structures, at its own lattice. The values in HSE06 and a dielectric-dependent r²SCAN hybrid (8.5% exact exchange, which is 1/ε∞ in r²SCAN) are single points on those. Each supercell's energy follows our DFT code's search for lower electronic states, magnetic ones included. The reference is a perfect supercell of 576 atoms with the same length along the line. Forces are under 0.02 eV/Å, at the k-point (¼, ¼, ¼). Charged cells have Kumagai and Oba's correction, with r²SCAN's static permittivity (a mean of 11.7), and the two cells are aligned by the potential at the atoms farthest from the cores. A charge counts only where our own test finds its carriers bound to the defect, and not spread through the cell or along a core. A carrier that only a hybrid's own relaxation would trap is missed.", "search": "At the core the learned potential PET-MAD made 65 relaxations, from unlike sites and from random leaps. At each charge of the main search another learned potential relaxed 45 starts. DFT relaxed 14 structures: the lowest of those and some sites picked for their strain or bonding, and at other charges its own lowest. The perfect crystal was searched likewise, with 6 in DFT.", "known_errors": "This kind of calculation missed its small check against measurements. In Si, r²SCAN binds neutral O 44% and neutral B 90% more strongly than measured, and neutral Au 53% more weakly, though measurements average over sites. A weaker check of sites, mostly against images of nitride alloys, passed with 9 of 10: in eight cases in GaN, AlN and diamond (four from one experiment) r²SCAN puts the solute on the observed side of the core, as its size alone would, and in GaN it picks the dislocation that gathers more Al, but not the one that gathers more Mg. Binding energies in other hosts, and the charge levels, are unchecked. In 15 repeats, a cell with 1.8 times the atoms changed r²SCAN's binding by 0.025 eV (3%) on average, and by up to 0.08 eV (20%) for a charged dopant in GaAs. In 5, a longer line changed it by 0.016 eV (1%) on average. In 29 random cases, two searches from different seeds, one twice as wide and neither with exchanges of atoms, gave main values within 0.05 eV in 25. For a vacancy and an interstitial in SiC they differed by 0.6 and 0.7 eV (19 and 66%). In 6 cases the energy at some charge differed by over 0.1 eV, so the other charges and the levels are less sure. On 67 bindings in 14 semiconductors, r²SCAN in VASP differed by 0.024 eV (2%) on average, and at most by 0.18 eV (43%), for Cu in InP. That leaves out five in which VASP ended in another spin state, and those in which it gave no value. In 58 tests of r²SCAN, PBEsol and RPBE on small cells, these settings gave forces within 0.5% of those at 600 eV with the default cores.", "doubts": ["Some of these results are doubtful; see the notes after them."], "charge": {"at_the_core": -1, "in_the_perfect_crystal": -1}, "by_place": {"about": "r²SCAN's binding at each unlike place that it relaxed, with the charge 0 there and in the perfect crystal. It leaves out 1 where the defect didn't hold that charge or the other dislocation changed, which may be lower. ", "columns": ["x from the core's middle (Å)", "y", "the clean site's volume (% over the crystal's)", "nearest atoms", "binding (eV)"], "rows": [[-4.8, 2.1, -0.7, "5 Si at 2.30–2.58 Å"], [-2.4, 1.9, -7.1, "5 Si at 2.36–2.70 Å"], [-5.9, 1.6, -0.7, "5 Si at 2.37–2.92 Å", 0.35], [-2.9, 1.2, -7.1, "8 Si at 2.35–2.69 Å", 0.31], [-9.7, -7.5, -0.1, "4 Si at 2.34–2.39 Å", 0.05, "between the dislocations"], [0.0, 3.8, -10.9, "4 Si at 2.30–2.35 Å", -0.22]]}, "structures_in_r²SCAN": {"about": "Of the main states. Atoms are given in Å from the guest, with z along the line, and at the core y normal to {001}. The crystal's nearest neighbours are 2.36 Å apart. A Löwdin charge depends on its basis, and suits only a comparison of the two places.", "clean_core": {"period_ang": 3.85, "in_7.70_ang_of_line": {"rings_of_3_4_5_or_7_atoms": {"5": 4, "7": 4}, "atoms_without_their_four_usual_neighbours": {}}, "shortest_and_longest_bonds_ang": {"Si–Si": [2.27, 2.56]}, "least_and_greatest_bond_angle_deg": [96, 129]}, "at_the_core": {"ang_from_the_core's_middle": 5.2, "side": "the extra half-plane's (compressed)", "clean_site's_Voronoi_volume_percent_over_the_crystal's": -0.7, "clean_site's_neighbours": {"Si": 4}, "electron's_potential_energy_at_the_clean_site_over_the_far_atoms'_eV": 0.02, "nearest_atoms": "5 Si at 2.30–2.52 Å", "ang_off_its_site": 0.5, "host_atoms_that_moved_over_0.3_bonds": 1, "Lowdin_charge_e": 0.09, "moment_added_to_the_cell_muB": 0.0, "charge_correction_eV": 0.06, "atoms": ["Re 0.00 0.00 0.00", "Si 1.34 1.88 0.00", "Si 0.10 -1.44 -1.86", "Si 0.11 -1.44 1.86", "Si 2.46 -0.25 0.00", "Si -2.20 1.23 0.00", "Si 1.02 2.92 2.03", "Si 1.02 2.92 -2.03", "Si -1.79 -2.81 1.89", "Si -1.79 -2.81 -1.89", "Si -0.48 -0.14 3.81", "Si -0.48 -0.14 -3.81", "Si 2.10 -2.88 2.00", "Si 2.10 -2.88 -2.00", "Si -4.13 -0.09 0.00", "Si 3.50 -1.06 1.97", "Si 3.50 -1.06 -1.97", "Si -2.66 2.59 1.89", "Si -2.66 2.60 -1.89"]}, "in_the_perfect_crystal": {"nearest_atoms": "4 Si at 2.34 Å", "ang_off_its_site": 0.0, "host_atoms_that_moved_over_0.3_bonds": 0, "Lowdin_charge_e": 0.06, "moment_added_to_the_cell_muB": 0.0, "charge_correction_eV": 0.07, "atoms": ["Re 0.00 0.00 0.00", "Si 1.10 -0.78 1.91", "Si 1.10 -0.78 -1.91", "Si -2.21 -0.78 0.00", "Si 0.00 2.34 0.00", "Si 0.00 0.00 3.85", "Si 0.00 0.00 -3.85", "Si -2.23 -3.14 0.00", "Si 1.11 -3.14 -1.93", "Si 3.33 0.00 -1.93", "Si 1.11 -3.14 1.93", "Si 3.33 0.00 1.93", "Si 2.22 3.15 0.00", "Si -3.34 0.00 -1.92", "Si -3.34 0.00 1.92", "Si -1.11 3.15 -1.92", "Si -1.11 3.15 1.92"]}}, "notes_on_the_results": {"doubts": ["So whatever happens over about 5 Å from a core may owe more to the cell than to a lone dislocation."]}, "run_times": ["r²SCAN relaxation of the host alone in the dipole's cell, with a search for lower electronic states, in our DFT code (560 atoms): 302 s on 32 vCPUs (AMD EPYC).", "a search of a defect's sites and shapes, with the learned potential PET-MAD, 2 runs (560 to 576 atoms): 199 to 250 s each on 16 vCPUs (AMD EPYC, Intel Xeon).", "r²SCAN relaxation of the defect in the dipole's cell, with a search for lower electronic states, in our DFT code, 14 runs (560 atoms): 44 to 192 s each on one H100.", "relaxations with a learned potential, and not DFT, 6 runs (560 to 576 atoms): 4 to 12 s each on one shared H100.", "r²SCAN relaxation of the host after the guest has left, in the dipole's cell, with a search for lower electronic states, in our DFT code (560 atoms): 26 s on one H100.", "HSE06 single point of the defect in the dipole's cell, with a search for lower electronic states, in our DFT code, 4 runs (560 atoms): 56 to 108 s each on one H100.", "HSE06 single point of the host alone in the dipole's cell, with a search for lower electronic states, in our DFT code (560 atoms): 49 s on one H100.", "r²SCAN relaxation of carriers that the clean core traps, in the dipole's cell, with a search for lower electronic states, in our DFT code, 2 runs (560 atoms): 529 to 591 s each on 32 vCPUs (AMD EPYC).", "dielectric-dependent r²SCAN hybrid single point of the defect in the dipole's cell, with a search for lower electronic states, in our DFT code (560 atoms): 70 s on one H100.", "dielectric-dependent r²SCAN hybrid single point of the host alone in the dipole's cell, with a search for lower electronic states, in our DFT code (560 atoms): 56 s on one H200.", "r²SCAN relaxation of the host alone in the perfect supercell, with a search for lower electronic states, in our DFT code (576 atoms): 321 s on 32 vCPUs (AMD EPYC).", "r²SCAN relaxation of the defect in the perfect supercell, with a search for lower electronic states, in our DFT code, 6 runs (576 atoms): 45 to 220 s each on one H100.", "HSE06 single point of the defect in the perfect supercell, with a search for lower electronic states, in our DFT code, 2 runs (576 atoms): 59 to 275 s each on one H100.", "HSE06 single point of the host alone in the perfect supercell, with a search for lower electronic states, in our DFT code (576 atoms): 47 s on one H100.", "dielectric-dependent r²SCAN hybrid single point of the defect in the perfect supercell, with a search for lower electronic states, in our DFT code (576 atoms): 73 s on one H100.", "dielectric-dependent r²SCAN hybrid single point of the host alone in the perfect supercell, with a search for lower electronic states, in our DFT code (576 atoms): 56 s on one H200."]}